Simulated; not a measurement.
{"formula": "BiCoSe2", "space_group": "R-3m", "property": "plasma frequency and Fermi velocity", "method": {"name": "r²SCAN", "program": "The DFT code and BoltzTraP2 26.3.1", "known_error": "In our tests on 28 metals, its plasma frequencies missed the measured ones by 13% in the median and were mostly too high, most of all in the magnets Fe and FeSn, at 1.7 and 2.6 times the measured."}, "notes": ["BoltzTraP2 interpolated the bands from 728 irreducible k-points. The sums over the Fermi surface are at 300 K, without spin–orbit coupling. The plasma frequency is Drude's, unscreened. All electrons are taken to have one mean free path λ, which isn't calculated. Correlations that make electrons heavier are left out.", "The remaining notes are on the crystal's structure and ground state.", "r²SCAN puts the magnetic metals Cr, Fe and Co too low in energy beside many of their compounds, so this crystal's energy above the hull may be too high."], "structure": {"cell": {"a": 3.537, "c": 24.978}, "sites": [["Bi", "3a", 0, 0, 0], ["Co", "3b", 0, 0, 0.5], ["Se", "6c", 0, 0, 0.1181]], "relaxed_in": "r²SCAN", "starting_structure": "a calculated one from the Alexandria database"}, "values": {"plasma_frequency_eV": 4.74, "rms_fermi_velocity_1e5_m_per_s": 11.4, "resistivity_times_mean_free_path_1e-16_ohm_m2": 25.4, "lowest_plasma_frequency_eV": 1.46, "highest_plasma_frequency_eV": 5.71, "resistivity_times_mean_free_path_along_best_axis_1e-16_ohm_m2": 17.6, "resistivity_times_mean_free_path_along_worst_axis_1e-16_ohm_m2": 229}, "ground_state": {"method": "r²SCAN", "program": "dft", "energy_above_hull_meV_per_atom": 69, "magnetic_order": "none"}, "notes_on_the_results": {"notes": ["The plasma frequency is 5.71 eV in the ab plane and 1.46 along c, with a root mean square of 4.74. On their own k-mesh, these sums have 0.15 states per eV and atom at the Fermi level.", "The resistivity times λ is 17.6 × 10⁻¹⁶ Ω m² in the ab plane and 229 along c, with a harmonic mean of 25.4.", "The remaining notes are on the crystal's structure and ground state.", "Spin–orbit coupling takes the ground state's density of states at the Fermi level from 0.16 to 0.26 per eV per atom."]}, "run_times": {"this_property": ["r²SCAN single point with band energies, 4 runs (4 atoms, 578 k-points): from 12 s (bands at 111 k-points) to 19 s (bands at 320 k-points) on 4 vCPUs (AMD EPYC), summing to 69 s.", "r²SCAN single point with band energies (4 atoms, 578 k-points, bands at 728 k-points): 8 s on 16 vCPUs (AMD EPYC).", "BoltzTraP2, band interpolation and Boltzmann transport, 3 runs (4 atoms, 4 bands): from 8 s (111 irreducible k-points) to 14 s (728 irreducible k-points) on 4 vCPUs (AMD EPYC), summing to 30 s.", "Together these used 8.7 vCPU-minutes."]}}